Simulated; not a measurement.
{"what": "Modifying a surface, as before an etch: added HF, on fluorinated bixbyite In₂O₃(111), with 3.4 bridging F per nm²", "coverage": "6 HF molecules in the cell, which is 3.4 per nm², or 6 for each (1×1) cell of the unreconstructed face", "series": "The coverage changes, through 1, 2, 4, 6 and 8 in the cell.", "method": "Plane-wave PAW DFT in our DFT code, with a smooth cutoff centred on 570 eV, a Γ-centred 2×2 mesh, a dipole correction, and Gaussian smearing of 0.02 eV, extrapolated to zero. Slabs and gases were relaxed in r²SCAN+rVV10. RPBE, rev-vdW-DF2 and HSE06 are single points on the r²SCAN+rVV10 structures and lattice, and of those only rev-vdW-DF2 has dispersion. The cell keeps the untreated lattice, so a modified layer can be strained. Energies have no zero-point, thermal or spin–orbit terms, and none is a barrier. Each slab's energy had a search for lower electronic states, spin-polarised ones included (a lighter one in HSE06). Each gas is the lowest of a few shapes, in each functional's own lowest spin, which needn't be the measured ground state.", "starting_surface": "In₄₈F₁₂O₆₆, over 177.7 Å². The slab was cut from the bulk crystal, with 3 trilayers, of which the lowest is held. Some of the top layer's O were each exchanged for two F, at places that were sought with the learned potential PET-MAD and ranked in r²SCAN+rVV10. Its back has the same ending, which is held too.", "search": "Basin hopping with short anneals, on the learned potentials PET-MAD-XS and PET-MAD-S (1.6), which have no spin, tried 10,318 structures, with the added atoms on the surface, in its bonds and beneath it. From the lowest, 200 more were tried on another learned potential. The surface's own atoms could move, but none was added or lost. A structure didn't count if a molecule had come off (but for a hydride that hydrogen bonds hold), if two like added atoms had bonded, if one lay among the held atoms, or if it stood over 6 Å above the starting top. DFT calculated 20 of them and relaxed 15, with PET-MAD-S choosing the optimiser's steps. The lowest in this cell needn't be the real surface's form, nor one that it can reach.", "known_errors": "This surface's values haven't been checked against measurements. On elemental metals, r²SCAN+rVV10 overbound 14 measured adatoms by a mean 12% of their bonds (0.41 eV), and RPBE erred by 5%. Against nine measured enthalpies of reactions among main-group gases, the bare electronic energies were off by a mean 2% (0.16 eV) in r²SCAN+rVV10, 8% in RPBE, 5% in rev-vdW-DF2 and 2% in HSE06. Against four of tungsten's fluorides, which also lack spin–orbit coupling, r²SCAN+rVV10 overbound by a mean 7% (0.9 eV). Removal energies haven't been checked against measurements, and aren't etch rates. They can jump by several eV between coverages, with how well the hole heals. Of about 1,600 whose remaining atoms another calculation also reached, a fifth were over 10% lower with the rest in its lowest known form. RPBE's removal energies can be far below the others'. In one test each on Si, TiN and HfO₂, relaxing the slabs in RPBE at its own volume raised them by 1, 5 and 19% (up to 0.65 eV), which closed under a fifth of that difference. A second search, twice as hard and from another seed, ended over 0.05 eV a cell above or below the first in 3 of 78 plain overlayers, and in 33 of 76 rebuilt layers. Those 33 differed by a median 3% of the mean reaction energy (0.04 eV), and four by over 10%. On the same structures and one k-point, VASP differed from our DFT code by a mean 0.7% in both 173 reaction energies (0.01 eV) and 100 removal energies (0.03 eV). Lower structures can still have been missed. A rebuilt layer's shift of levels depends on the structure that its search ended in, which all the methods share. In 76 such layers a second search moved it by a mean 22% (0.24 eV) in r²SCAN+rVV10, and by up to 2 eV, with a change of sign. It moved 78 plain overlayers' shifts by a mean 4%, and seven of those by 0.05 to 0.5 eV.", "lowest_structure_in_r²SCAN+rVV10": "Back bonds broken in the cell: 6 (2 of them to the starting surface's bridging OH, NHₓ or F). Added atoms that lie beneath a neighbour, other than H on N, O or a halogen: 0. Still whole: 0 of the 6 HF. New bonds among the surface's own atoms: 1 In–F. Formed, and still on the surface: 1 H₂O (1 bonded to an atom of the surface).", "reaction_energies_eV (negative is downhill)": [{"reaction": "HF(g) → HF(surface, split or whole)", "mean_from_the_starting_surface": {"r²SCAN+rVV10": -1.41, "RPBE": -0.64, "rev-vdW-DF2": -1.09, "HSE06": -1.09}, "methods_on_its_sign": "they agree", "mean_from_4_to_6_in_the_cell": {"r²SCAN+rVV10": -1.39, "RPBE": -0.74, "rev-vdW-DF2": -1.12, "HSE06": -1.1}}], "taking_off_an_atom": {"about": "The energy to take one atom of the surface into the gas, alone or with ligands from within 5 Å. PET-MAD-S ranked up to 12 unlike atoms that have enough within that reach, mostly with only their own and the nearest others, and DFT relaxed what the easiest of those left behind. That had no further search, so each value is an upper bound on its reaction's energy in this cell. A lone atom was taken from a modified site. Bonds and moves are net changes, since a like atom can drop into the hole. Only these products were tried.", "from_this_surface": [{"leaves_as": "InF₃(g)", "its_unpaired_electrons_in_r²SCAN+rVV10": 0, "energy_eV": {"r²SCAN+rVV10": 5.09, "RPBE": 2.04, "rev-vdW-DF2": 3.93, "HSE06": 3.67}, "methods_on_the_sign": "they agree", "bonds_cut": {"In–O": 3, "In–F": 4}, "its_ligands": "It had 3 of its 3 ligands already.", "atoms_tried": 12, "largest_move_of_the_rest_Å": 2.18}, {"leaves_as": "H₂O(g)", "its_unpaired_electrons_in_r²SCAN+rVV10": 0, "energy_eV": {"r²SCAN+rVV10": 1.45, "RPBE": 0.7, "rev-vdW-DF2": 1.22, "HSE06": 1.19}, "methods_on_the_sign": "they agree", "bonds_cut": {"In–O": 1}, "net_bonds_gained_by_the_rest": {"In–F": 1}, "its_ligands": "It had 2 of its 2 ligands already.", "atoms_tried": 12, "largest_move_of_the_rest_Å": 0.98}]}, "the_modified_layer": {"about": "All in r²SCAN+rVV10, as means over each group. For the surface's own atoms, two numbers are the values before and after the modification. Bonds are judged by distance. A back bond joins two of the starting surface's atoms, other than H and terminal groups, and counts as broken once it's 25% longer or another atom has gone into it. ICOHP (more negative for a stronger covalent bond, and not a bond energy) and the bond order ICOBI come from our DFT code's own, still provisional projection, and compare only between bonds of the same elements. Bader's charges are left out where their basins are in doubt. Löwdin's depend on the projection, and show only trends. The starting surface already has atoms like the added ones, so which count as added, here and in the structure, goes only by matching their places, and differs from the net change. That also counts any contact that has only slipped across our limit for a bond, with hardly a move.", "added_atoms": [{"atoms": "3 F, bonded to 3 In", "height_over_those_Å": 0.09, "Bader_charge_e": -0.79, "Löwdin_charge_e": -0.47, "F–In": {"length_Å": 2.216, "range_Å": [2.11, 2.37], "ICOHP_eV": -2.64, "ICOBI": 0.24}}, {"atoms": "2 F, bonded to 1 In", "height_over_those_Å": 1.97, "Bader_charge_e": -0.76, "Löwdin_charge_e": -0.56, "F–In": {"length_Å": 2.016, "ICOHP_eV": -4.93, "ICOBI": 0.49}}, {"atoms": "1 F, bonded to 2 In", "height_over_those_Å": 1.18, "Bader_charge_e": -0.79, "Löwdin_charge_e": -0.53, "F–In": {"length_Å": 2.234, "ICOHP_eV": -2.89, "ICOBI": 0.3}}, {"atoms": "6 H, bonded to 1 O", "height_over_those_Å": 0.55, "Bader_charge_e": 0.63, "Löwdin_charge_e": 0.42, "H–O": {"length_Å": 0.98, "ICOHP_eV": -9.19, "ICOBI": 0.76}}], "net_change_in_the_count_of_F_atoms, by_their_bonds_to_atoms_other_than_H": {"F with 1": 3, "F with 3": 3}, "lowest_and_highest_added_atom_over_the_starting_top_Å": [-1.66, 0.99], "mean_distance_to_the_nearest_like_added_atom_Å": {"F": 3.26, "H": 2.79}, "the_surface's_atoms": [{"atoms": "7 In, bonded to 1 F of the added atoms", "rise_Å": 0.04, "Bader_charge_e": [1.95, 2.0], "change_of_Löwdin_charge_e": 0.03, "back_bonds_an_atom": {"before": 5.6, "kept": 5.1, "broken": 0.4, "new": {"F": 0.1}}, "kept_back_bonds": {"to": "F, O", "length_Å": [2.194, 2.206], "ICOHP_eV": [-3.48, -3.37], "ICOBI": [0.43, 0.407]}}, {"atoms": "2 In, bonded to 3 F of the added atoms", "rise_Å": -0.01, "Bader_charge_e": [1.91, 2.07], "change_of_Löwdin_charge_e": 0.09, "back_bonds_an_atom": {"before": 5.0, "kept": 3.5, "broken": 1.5}, "kept_back_bonds": {"to": "O", "length_Å": [2.185, 2.216], "ICOHP_eV": [-3.56, -3.23], "ICOBI": [0.449, 0.379]}}, {"atoms": "4 O, bonded to 1 H of the added atoms", "rise_Å": 0.4, "Bader_charge_e": [-1.25, -1.25], "change_of_Löwdin_charge_e": 0.06, "back_bonds_an_atom": {"before": 3.0, "kept": 2.5, "broken": 0.5}, "kept_back_bonds": {"to": "In", "length_Å": [2.148, 2.224], "ICOHP_eV": [-4.19, -3.24], "ICOBI": [0.544, 0.382]}}, {"atoms": "1 O, bonded to 2 H of the added atoms", "rise_Å": 1.44, "Bader_charge_e": [-1.24, -1.24], "change_of_Löwdin_charge_e": 0.13, "back_bonds_an_atom": {"before": 3.0, "kept": 1.0, "broken": 2.0}, "kept_back_bonds": {"to": "In", "length_Å": [2.15, 2.157], "ICOHP_eV": [-3.98, -3.62], "ICOBI": [0.513, 0.431]}}], "broken_back_bonds_in_the_cell": 6}, "levels_eV": {"about": "The edges are the highest filled and lowest empty levels on the mesh, from the vacuum over the top face. The whole slab's are often states of its untreated back. They are a thin slab's, which may be surface states, and aren't the bulk's ionisation energy or electron affinity.", "edges": {"r²SCAN+rVV10": {"before": {"whole_slab": [-7.25, -5.48]}, "after": {"whole_slab": [-7.42, -5.54]}}, "HSE06": {"before": {"whole_slab": [-7.94, -5.2]}, "after": {"whole_slab": [-8.14, -5.29]}}}, "rise_of_the_vacuum_level_over_the_held_atoms'_potential": {"r²SCAN+rVV10": 0.18, "RPBE": 0.19, "rev-vdW-DF2": 0.15, "HSE06": 0.22}}, "other_structures": {"others_that_r²SCAN+rVV10_relaxed_to_within_0.01_to_0.2_eV_a_cell": 4, "some_with_other_sites_or_bonds (which needn't be the next lowest)": [{"r²SCAN+rVV10_energy_above_this_one_eV_a_cell": 0.14, "added_atoms": "6 H bonded to 1 O; 3 F bonded to 1 In; 3 F bonded to 3 In. Broken bonds of the surface's own: 6. New ones: 2."}, {"r²SCAN+rVV10_energy_above_this_one_eV_a_cell": 1.61, "added_atoms": "4 H bonded to 1 O; 3 F bonded to 1 H and 1 In; 3 F bonded to 1 In; 1 H bonded to 1 F; 1 H bonded to 2 F. Broken bonds of the surface's own: 0."}]}, "structure": {"about": "Relaxed in r²SCAN+rVV10, in Cartesian Å, and without its 55 deepest atoms.", "cell": [[14.324, 0.0, 0.0], [-7.162, 12.405, 0.0], [0.0, 0.0, 28.0]], "added": ["H 3.26 3.11 11.63", "F 4.97 3.39 11.52", "H 2.25 4.28 11.45", "F 9.22 3.09 11.33", "H 9.18 5.04 11.14", "H 10.89 2.28 11.12", "H 5.28 5.61 11.05", "H 6.82 1.77 11.02", "F -0.38 8.19 10.38", "F 3.86 1.65 9.79", "F 7.31 4.24 9.51", "F 10.56 3.90 8.98"], "others": ["O 2.30 3.27 11.45", "F 2.28 5.70 10.98", "O 9.16 5.86 10.61", "F 1.96 11.67 10.56", "F -3.69 8.87 10.54", "O 11.48 1.86 10.47", "F 5.56 11.41 10.30", "F 0.08 1.81 10.29", "F -5.47 11.46 10.26", "O 5.37 5.71 10.09", "O 6.88 1.74 10.05", "O 7.00 8.44 10.04", "O -1.77 5.11 9.92", "O 3.79 8.30 9.78", "O -1.83 11.47 9.76", "In 5.28 3.37 9.52", "In 7.40 6.46 9.51", "In 10.92 0.08 9.48", "In 8.83 9.33 9.43", "In 1.84 2.83 9.39", "In 8.82 2.77 9.38", "In 3.40 6.27 9.33", "In 0.15 12.17 9.29", "In -3.55 6.16 9.25", "In -1.83 9.45 9.24", "In -0.31 6.32 9.14", "In -1.63 3.14 9.14", "In 0.01 0.00 9.12", "In 5.40 9.45 9.08", "In 2.08 9.17 9.00", "In -3.64 12.14 8.96", "O 3.38 4.13 8.73", "O 0.35 10.19 8.69", "O 1.54 7.07 8.66", "O -2.07 7.51 8.59", "O 9.18 0.87 8.57", "O 9.12 7.44 8.54", "O 0.33 3.95 8.52", "O 3.64 10.70 8.45", "O -3.93 10.16 8.33", "O 1.75 0.96 8.31", "O 12.65 0.98 8.29", "O 7.20 10.51 8.25", "O 5.57 3.07 7.49", "O 6.98 6.07 7.46", "O 8.75 3.23 7.33", "O 3.79 6.39 7.17", "O 6.90 0.10 7.17", "O 10.78 5.87 7.06", "O -1.90 3.40 6.94", "O 5.20 9.04 6.93", "O -3.23 12.37 6.86", "O -0.29 6.26 6.82", "O -1.60 9.50 6.80", "O 1.93 9.05 6.75", "In 3.80 4.24 6.58", "In 8.91 6.98 6.48", "In 8.73 1.18 6.47", "In 0.24 10.45 6.47", "In 1.77 6.95 6.46", "In -2.07 7.37 6.44", "In 7.12 4.16 6.37", "In 0.00 4.18 6.35", "In 3.58 10.34 6.29", "In -3.52 10.29 6.26", "In 10.47 3.99 6.23", "In 5.57 7.08 6.21", "In 5.42 1.32 6.21", "In 12.56 1.36 6.16", "In 6.90 10.19 6.13", "In 2.08 0.86 6.12"]}, "run_times": ["r²SCAN+rVV10 relaxation of the starting surface in our DFT code, with other functionals' single points (126 atoms): 1,311 s on 16 vCPUs (AMD EPYC).", "r²SCAN+rVV10 relaxations of a gas in our DFT code, with other functionals' single points, 3 runs (2 to 4 atoms): 164 to 1,851 s each on 8 vCPUs (AMD EPYC, Intel Xeon).", "relaxations with the treatment undone, on the learned potential PET-MAD-S (1.6): 42 s on 16 vCPUs (Intel Xeon).", "HSE06 single points in our DFT code, from r²SCAN+rVV10's states, 2 runs (126 to 138 atoms): 50 to 112 s each on one H200.", "basin hopping on the learned potentials PET-MAD-XS and PET-MAD-S (1.6), 2 runs (138 atoms): 4,023 to 4,272 s each on 16 vCPUs (AMD EPYC).", "random changes to structures, with no calculation: 12 s on 4 vCPUs (AMD EPYC).", "relaxations with a learned potential, and not DFT (138 atoms): 33 s on one shared H100.", "r²SCAN+rVV10 relaxations of a coverage's candidates in our DFT code, with other functionals' single points (138 atoms): 5,629 s on 16 vCPUs (Intel Xeon).", "r²SCAN+rVV10 relaxations of the surfaces that products leave behind, in our DFT code, with other functionals' single points (135 atoms): 1,872 s on 16 vCPUs (AMD EPYC)."]}